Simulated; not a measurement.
{"formula": "ZrPt3Zn2", "space_group": "P-3m1", "property": "Bader charges", "method": {"name": "r²SCAN, with Bader's analysis of the density", "program": "our DFT code", "known_error": "In our tests on over 100 crystals, our DFT code's and VASP's mean charges of an element differed by 0.01 e in the median, and by about 0.3 e at most, in perchlorates, where our DFT code's match a calculation with all the electrons."}, "notes": ["Sites are numbered by element in the order of the structure's list, and are given only where an element's atoms differ by 0.05 e or more.", "A Bader charge is not an oxidation state: in a salt it's usually smaller, and in an alloy it also counts how the atoms share the space.", "Our own script averages the atoms' charges, and gives any maximum of the density on a bond between two like atoms of a non-metal or metalloid to those atoms.", "Electrons between the atoms, as in an electride, count as an atom's unless the density has a maximum there.", "The values leave out spin–orbit coupling."], "structure": {"cell": {"a": 4.383, "c": 11.453}, "sites": [["Zr", "2d", "1/3", "2/3", 0.1765], ["Pt", "2c", 0, 0, 0.2821], ["Pt", "2d", "1/3", "2/3", 0.4244], ["Pt", "2d", "1/3", "2/3", 0.9343], ["Zn", "1a", 0, 0, 0], ["Zn", "1b", 0, 0, 0.5], ["Zn", "2d", "1/3", "2/3", 0.6634]], "relaxed_in": "r²SCAN", "starting_structure": "a calculated one from the Alexandria database"}, "values": {"mean_charges_e": {"Zr": 1.89, "Pt": -1.01, "Zn": 0.57}, "charges_of_unlike_sites_e": {"Pt1": -1.14, "Pt2": -0.74, "Pt3": -1.16, "Zn1": 0.52, "Zn2": 0.68, "Zn3": 0.55}, "mean_basin_volumes_Å3": {"Zr": 12.3, "Pt": 20.4, "Zn": 10.9}}, "ground_state": {"method": "r²SCAN", "program": "our DFT code", "energy_above_hull_meV_per_atom": 78, "magnetic_order": "none"}, "run_times": {"this_property": ["Our DFT code, r²SCAN single point with Bader charges (12 atoms, 605 k-points): 49 s on 4 vCPUs (Intel Xeon)."]}}